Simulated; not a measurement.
{"formula": "TlSrCrF6", "space_group": "Imma", "property": "effective masses", "method": {"name": "r²SCAN+U without spin–orbit coupling or phonons, as the bare bands' conductivity masses, averaged over each edge's carriers at 300 K", "program": "The DFT code and BoltzTraP2 26.3.1"}, "notes": ["A carrier's mass is the harmonic mean over directions.", "The distance to the next band is the least at one k-point, among the states within 0.1 eV of the edge.", "A density-of-states mass is that of one band with both spins which would hold as many carriers.", "The moments are held in their order, which a real crystal may have lost at 300 K. Another order, even of nearly the same energy, can halve or double a heavy mass.", "These masses can depend strongly on the U, and with the same U two codes differed by a quarter in one of our tests. Real carriers in such a crystal may hop as small polarons, which are left out.", "Coordinates of k are in the reciprocal axes of the conventional cell.", "The remaining notes are on the crystal's structure and ground state.", "In our tests on five chlorides and bromides, the gap in r²SCAN with a U was up to 1.5 eV too narrow. We have tested no fluoride, whose gap may be several eV too narrow.", "r²SCAN+U can choose the wrong magnetic order, or give one to a crystal that really has none."], "caution": "Some of these results are doubtful; see the notes after them.", "structure": {"cell": {"a": 7.356, "b": 8.009, "c": 10.037}, "sites": [["Tl", "4e", 0, 0.25, 0.5969], ["Sr", "4a", 0, 0, 0], ["Cr", "4c", 0.25, 0.25, 0.25], ["F", "4e", 0, 0.25, 0.1863], ["F", "4e", 0, 0.25, 0.8745], ["F", "16j", 0.2125, 0.083, 0.3805]], "relaxed_in": "r²SCAN+U (U = 1 eV on Cr)", "starting_structure": "a calculated one from the Alexandria database"}, "values": {"electron_mass_mₑ": 2.3, "electron_masses_by_direction_mₑ": {"along a": 0.84, "along c": 14, "along b": 23}, "electron_density_of_states_mass_mₑ": 3.0, "effective_density_of_conduction_states_at_300_K_per_cm3": 1.3e+20, "conduction_bottom_at": "Γ", "distance_to_the_next_conduction_band_of_its_spin_eV": 0.85, "distance_to_the_conduction_bottom_of_the_other_spin_eV": 1.29, "hole_mass_mₑ": 4.3, "hole_masses_by_direction_mₑ": {"along b": 3.2, "along c": 4.1, "along a": 7.2}, "hole_density_of_states_mass_mₑ": 2.4, "effective_density_of_valence_states_at_300_K_per_cm3": 9.2e+19, "valence_top_at": "zone-boundary point k = (0, 0, 1)", "distance_to_the_next_valence_band_of_its_spin_eV": 0.13, "distance_to_the_valence_top_of_the_other_spin_eV": 1.1}, "ground_state": {"method": "r²SCAN+U", "program": "dft", "energy_above_hull_meV_per_atom": 36, "magnetic_order": "ferromagnetic", "kind_of_order_is_decided_in_this_method": false}, "notes_on_the_results": {"notes": ["The remaining notes are on the crystal's structure and ground state.", "The magnetic order is undecided, since the lowest states are too close to rank with confidence.", "The gap depends on the order: in r²SCAN+U and on the same k-points, another state, with opposed spins and no net moment, has a gap that is 0.16 eV wider."], "on_the_method": {"known_error": "We have no test on magnets or on bands as narrow as its holes', whose masses depend strongly on the functional and the U, and whose real carriers often hop as small polarons."}}, "run_times": {"this_property": ["r²SCAN+U single point with band energies, 5 runs (18 atoms, 144 k-points, spin-polarised): from 24 s (bands at 38 k-points) to 2.3 min (bands at 244 k-points) on 16 vCPUs (Intel Xeon), summing to 6.0 min.", "BoltzTraP2, band interpolation and Boltzmann transport (18 atoms, 4 bands, 497 irreducible k-points): 5 s on 4 vCPUs (AMD EPYC).", "Together these used 97 vCPU-minutes."]}}